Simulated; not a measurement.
{"formula": "La6Zr8F47", "space_group": "C2", "property": "altermagnetism and spin splitting", "method": {"name": "r²SCAN", "program": "The DFT code and BoltzTraP2 26.3.1", "known_error": "Its classing of a given order agreed with a second analysis for all 137 antiferromagnets in our tests, and r²SCAN overstated the largest splitting by 40% in the one metal that we set against photoemission (Yang et al., arXiv:2405.12575)."}, "notes": ["These values belong to the calculated collinear order, which may well not be the real one, and another order would have others.", "The remaining notes are on the crystal's structure and ground state.", "Without a U, r²SCAN can turn an insulating oxide or halide with moments into a metal.", "r²SCAN can give a metal moments that are too large, or that the real one lacks, and can choose the wrong order."], "caution": "The crystal's structure or ground state is in some doubt; see the notes after the results.", "structure": {"cell": {"a": 17.54, "b": 12.499, "c": 12.111, "beta": 133.8}, "sites": [["La", "2a", 0, 0, 0], ["La", "2b", 0, 0.7314, 0.5], ["La", "4c", 0.131, 0.3628, 0.8802], ["La", "4c", 0.2531, 0.0995, 0.6295], ["Zr", "4c", 0.0737, 0.6934, 0.9149], ["Zr", "4c", 0.0706, 0.0351, 0.7427], ["Zr", "4c", 0.1736, 0.2969, 0.2584], ["Zr", "4c", 0.1743, 0.4359, 0.5841], ["F", "2a", 0, 0.6764, 0], ["F", "4c", 0.0258, 0.3296, 0.1641], ["F", "4c", 0.0236, 0.401, 0.39], ["F", "4c", 0.0321, 0.8894, 0.6475], ["F", "4c", 0.0424, 0.8518, 0.9177], ["F", "4c", 0.0812, 0.681, 0.75], ["F", "4c", 0.0856, 0.0624, 0.9209], ["F", "4c", 0.0623, 0.1964, 0.7303], ["F", "4c", 0.0781, 0.5295, 0.901], ["F", "4c", 0.0864, 0.0386, 0.3822], ["F", "4c", 0.0883, 0.6649, 0.2784], ["F", "4c", 0.1185, 0.5886, 0.549], ["F", "4c", 0.1037, 0.1546, 0.1543], ["F", "4c", 0.1176, 0.0634, 0.6323], ["F", "4c", 0.1649, 0.9463, 0.2464], ["F", "4c", 0.1667, 0.809, 0.5958], ["F", "4c", 0.1831, 0.4409, 0.761], ["F", "4c", 0.1877, 0.2807, 0.1053], ["F", "4c", 0.167, 0.4528, 0.1963], ["F", "4c", 0.2002, 0.2733, 0.6296], ["F", "4c", 0.2138, 0.2082, 0.4315], ["F", "4c", 0.2015, 0.423, 0.4343], ["F", "4c", 0.2243, 0.7505, 0.0373], ["F", "4c", 0.2134, 0.9707, 0.9119]], "relaxed_in": "r²SCAN", "starting_structure": "a calculated one from the Materials Project"}, "values": {"is_altermagnet": true, "largest_spin_moment_within_a_sphere_μB": 0.24, "wave_type": "d", "mean_splitting_in_the_top_1_eV_of_filled_states_eV": 0.001, "mean_splitting_in_the_bottom_1_eV_of_empty_states_eV": 0.003, "largest_splitting_in_those_filled_states_eV": 0.004, "largest_spin_polarisation_of_a_current_percent": 65, "is_clearly_below_other_sorts_of_order": false, "best_other_order_less_best_altermagnet_meV_per_magnetic_atom": -0.4}, "ground_state": {"method": "r²SCAN", "program": "dft", "energy_above_hull_meV_per_atom": 89, "magnetic_order": "antiferromagnetic", "kind_of_order_is_decided_in_this_method": false}, "notes_on_the_results": {"notes": ["In the calculated order, spins are opposed in all of the Zr1–Zr1 pairs at 4.28 Å and in all of the Zr4–Zr4 pairs at 4.93 Å. An element's sites are numbered as they come in the structure. The real crystal's pattern can be another.", "It is an altermagnet, of d-wave type. No translation or inversion takes one spin's atoms to the other's, but a twofold rotation does. So the two spins' bands are split, with a sign that changes across two surfaces through Γ. Of the orders that were searched, the best that isn't an altermagnet lies within 4 meV per magnetic atom of it, which is too close to rank. An order that alternates from cell to cell is no altermagnet. For each of the 5 distinct ways to double the cell, the one that is most like this order was also run, with no atom moved from this order's own relaxed structure. The lowest of those, which alternates across the (100) planes, lies within 4 meV per magnetic atom of it, which is too close to rank. The energy that is given for the best other order counts the lowest of the doubled cells too.", "The splittings leave out spin–orbit coupling, and are between each band and the same band of the other spin at its k-point. A mean splitting is over a mesh of 251 k-points that is skewed to keep off the planes where symmetry allows no splitting. Bands are paired in order of energy, which understates a splitting where they cross. By BoltzTraP2, at 300 K and with one relaxation time for both spins, a current is polarised by up to 65%, one way roughly along [1 3 3] and the other way roughly along [1 −3 3].", "The remaining notes are on the crystal's structure and ground state.", "The crystal's relaxation moved far from the starting structure.", "The magnetic order is undecided, since the lowest states are too close to rank with confidence.", "The ground state's Fermi level lies less than 0.1 eV above a gap of about 0.6 eV, with 1 electron between them for every 61 atoms, and less than 0.1 eV below a gap of about 0.6 eV, with 1 hole between them for every 61 atoms."]}, "run_times": {"this_property": ["r²SCAN single point with band energies (61 atoms, 105 k-points, bands at 125 k-points, spin-polarised): 13 min on 16 vCPUs (Intel Xeon).", "BoltzTraP2, band interpolation and Boltzmann transport for one spin (61 atoms, 4 bands, 112 irreducible k-points): 3 s on 16 vCPUs (AMD EPYC).", "r²SCAN single point, 6 runs (spin-polarised): from 5.3 min (61 atoms, 4×4×4 k-mesh) to 28 min (122 atoms, 32 k-points) on 16 vCPUs (Intel Xeon), summing to 1.7 h.", "Together these used 30 vCPU-hours."]}}